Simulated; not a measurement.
{"formula": "Sr3As2", "space_group": "P-3m1", "property": "lattice thermal conductivity", "of": {"temperature_K": 600}, "method": {"name": "the phonons' Boltzmann equation with three-phonon, four-phonon and isotope scattering, and wave-like tunnelling between branches, on forces from r²SCAN+rVV10", "program": "The DFT code, phono3py 4.13 and FourPhonon 1.3, with our own scripts for the force constants", "known_error": "In our tests near 300 K, some in PBEsol, crystals that were too anharmonic for this method or had imaginary modes came out at 0.3 to 4 times the measured value."}, "notes": ["An element's sites are numbered in the order in which the structure lists them.", "Wavevectors q are in the reciprocal axes of the conventional cell."], "caution": "Some of these results are doubtful; see the notes after them.", "values": {"conductivity_W_per_m_K": null}, "structure": {"cell": {"a": 5.211, "c": 6.88}, "sites": [["Sr", "1a", 0, 0, 0], ["Sr", "2d", "1/3", "2/3", 0.3175], ["As", "2d", "1/3", "2/3", 0.7819]], "relaxed_in": "r²SCAN+rVV10", "starting_structure": "a calculated one from the Alexandria database"}, "ground_state": {"method": "r²SCAN+rVV10", "program": "dft", "energy_above_hull_meV_per_atom": 26, "magnetic_order": "none"}, "notes_on_the_results": {"notes": ["The conductivity isn't settled, since at 600 K the calculated widths of its phonons are on average 14.3% of their frequencies, and we trust this perturbation theory only up to 8%. The fitted force constants give no imaginary phonon.", "The solution itself came to 0.79 W/(m K), as a mean over directions. That and the figures below may be far off, and count as no values. In our tests, crystals that were too anharmonic mostly came out at 0.4 to 0.9 times their measured conductivities, but CuI at 4 times. The force constants were fitted to the forces in 114 randomly displaced supercells, with Born charges found by perturbation theory with r²SCAN.", "By direction, the solution came to 0.78 W/(m K) in the plane of a and b, and 0.80 along c.", "The heat capacity is 1.27 MJ/(m³ K). In displacements as large as classical thermal motion's, the cubic forces are 25% of the harmonic ones. The strongest bonds set that figure, which says little of a loosely held atom. Over all the modes, most of which carry little heat, the phonons' widths are on average 14.3% of their frequencies. Four-phonon collisions make 21% of the scattering of those that carry the heat.", "Half of the heat is carried by phonons below 42 cm⁻¹, and nine tenths below 125, in a spectrum that reaches 201. Half is carried by free paths of over 4.0 nm, in modes that hold 1.3% of the heat capacity. Half is carried by phonons that are faster than 2.5 km/s, and half by those that live longer than 1.4 ps. These medians follow whichever modes still carry the heat, so more scattering can raise them.", "By frequency, in steps of 20 cm⁻¹ from zero, the shares of the heat are 19, 28, 18, 9, 10, 4, 3 and 4%, with 4% above 160. By branch, counted from the lowest at each wavevector, the first 6 carry 13, 39, 19, 7, 5 and 2%, and the other 9 together 14%.", "These are the 8 modes with the largest shares of the heat on this mesh of 2,475 wavevectors, each with its number of equivalent wavevectors, its frequency, speed and lifetime, and their joint share: branch 2 at q = (1/15, 0, 1/11), ×6, 18 cm⁻¹, 2.8 km/s, 35 ps, 4.8%; branch 2 at q = (1/15, 0, 0), ×6, 13 cm⁻¹, 2.8 km/s, 28 ps, 4.6%; branch 3 at q = (1/15, 0, 0), ×6, 20 cm⁻¹, 4.2 km/s, 12 ps, 4.3%; branch 2 at q = (1/15, 1/15, 0), ×6, 24 cm⁻¹, 2.8 km/s, 24 ps, 3.0%; branch 3 at q = (0, 0, 1/11), ×2, 12 cm⁻¹, 2.7 km/s, 46 ps, 2.2%; branch 2 at q = (0, 0, 1/11), ×2, 12 cm⁻¹, 2.7 km/s, 46 ps, 2.2%; branch 1 at q = (1/15, 0, 0), ×6, 10 cm⁻¹, 2.3 km/s, 19 ps, 2.1%; branch 2 at q = (1/15, 0, 2/11), ×6, 29 cm⁻¹, 2.7 km/s, 18 ps, 1.8%. The modes nearest Γ also stand for the longer waves that the mesh misses, so their shares, and those of the lowest frequencies, depend on the mesh. The four-phonon rates are sampled at random, so the lifetime and share of a mode that is scattered mostly that way can be far off.", "It would be 25% higher without four-phonon scattering, the same with one isotope of each element, and 1% lower by relaxation times, which treat every collision as resisting the flow. Tunnelling between modes gives 30% of it, or 0.23 W/(m K), which is left out of the shares of the heat above. Our own correction for the longest sound waves, which phono3py's mesh samples poorly, gives 7% of the conductivity. In grains of 100 nm, whose walls scatter every phonon, it is 0.70 W/(m K), or 89% as much. That includes 0.23 W/(m K) of tunnelling, which was calculated again with the walls' scattering added to the modes' widths. Of the heat in those grains, tunnelling aside, half is carried below 50 cm⁻¹ and nine tenths below 135, and the lowest three branches carry 67%. Tunnelling isn't calculated again for the mean values without four-phonon scattering and with one isotope of each element, but is held at 0.23 W/(m K).", "By the fitted force constants, the lowest optical mode at Γ is 91 cm⁻¹, moving the atoms mostly perpendicular to c, with 56% of its kinetic energy on Sr (56% on Sr2) and 44% on As; and the lowest mode of the waves that double the cell, at L, is 23 cm⁻¹, with 79% of its kinetic energy on Sr (53% on Sr2 and 27% on Sr1) and 21% on As. Under 40 cm⁻¹ the fit can be off by tens of cm⁻¹, and can hide a weak instability. A mode can be low because its atoms are heavy, so these shares needn't show which atom is held most loosely.", "At 600 K its phonons are strongly damped. Heat then also shifts their frequencies, which is left out, and can change the value by a third or more.", "A separate calculation of its harmonic spectrum, by frozen waves, found no imaginary mode at its own wavevectors.", "The remaining notes are on the crystal's structure and ground state.", "The crystal lies 26 meV per atom above another structure of this formula, one built by analogy with a form of Sc₃As₂, in space group Pnma.", "At its size, the gap in r²SCAN+rVV10 is typically 20 to 40% too narrow, by our tests, and can be under half the real one."]}, "run_times": {"this_property": ["Drawing of randomly displaced supercells: 1 s on 4 vCPUs (AMD EPYC).", "r²SCAN+rVV10 single point, 60 runs: from 9 s (30 atoms, 2×2×2 k-mesh) to 30 s (30 atoms, 8 k-points) on 16 vCPUs, summing to 16 min.", "r²SCAN+rVV10 single point, 58 runs: from 17 s (20 atoms, 2×2×2 k-mesh) to 66 s (25 atoms, 8 k-points) on 4 vCPUs (Intel Xeon), summing to 31 min.", "r²SCAN DFPT permittivity and Born charges with their ground state (5 atoms, 144 k-points, further k-points of its own for the field's response): 71 s on 4 vCPUs (Intel Xeon).", "phono3py and FourPhonon, phonon Boltzmann transport with three-phonon scattering and randomly sampled four-phonon processes, after a fit of force constants to given forces (5 atoms, 2,475 three-phonon q-points): 2.7 min on 16 vCPUs (AMD EPYC).", "Together these used 7.1 vCPU-hours."]}}